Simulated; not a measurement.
{"formula": "CaPdO3", "space_group": "Pnma", "property": "Bader charges", "method": {"name": "r²SCAN, with Bader's analysis of the density", "program": "our DFT code", "known_error": "In our tests on over 100 crystals, our DFT code's and VASP's mean charges of an element differed by 0.01 e in the median, and by about 0.3 e at most, in perchlorates, where our DFT code's match a calculation with all the electrons."}, "notes": ["A Bader charge is not an oxidation state: in a salt it's usually smaller, and in an alloy it also counts how the atoms share the space.", "Our own script averages the atoms' charges, and gives any maximum of the density on a bond between two like atoms of a non-metal or metalloid to those atoms."], "caution": "The crystal's structure or ground state is in some doubt; see the notes after the results.", "structure": {"cell": {"a": 5.606, "b": 7.647, "c": 5.333}, "sites": [["Ca", "4c", 0.0685, 0.25, 0.4796], ["Pd", "4a", 0, 0, 0], ["O", "4c", 0.4616, 0.25, 0.6095], ["O", "8d", 0.1975, 0.5547, 0.6907]], "relaxed_in": "r²SCAN", "starting_structure": "a calculated one from the Open Quantum Materials Database"}, "values": {"mean_charges_e": {"Ca": 1.6, "Pd": 1.47, "O": -1.02}, "mean_basin_volumes_Å3": {"Ca": 10.9, "Pd": 11.0, "O": 11.8}}, "ground_state": {"method": "r²SCAN", "program": "our DFT code", "energy_above_hull_meV_per_atom": 41, "magnetic_order": "none"}, "notes_on_the_results": {"notes": ["The remaining notes are on the crystal's structure and ground state.", "The crystal lies 41 meV per atom above another structure of this formula, one built by analogy with a form of CaRhO₃, in space group P2_1/m.", "In our tests on compounds of Rh, Ir, Pd, Pt or Au with oxygen or a halogen, so narrow a gap in r²SCAN was typically 45 to 65% narrower than HSE06's, which may itself be too wide."]}, "run_times": {"this_property": ["Our DFT code, r²SCAN single point with Bader charges (20 atoms, 180 k-points): 31 s on 4 vCPUs (Intel Xeon)."]}}